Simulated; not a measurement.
{"property": "hyperfine couplings of a paramagnetic defect, as ESR and ENDOR would see them", "host": "β-Ga₂O₃", "formula": "Ga2O3", "defect": "F on a site of O next to N on a site of O", "symbol": "F_O–N_O", "charge": 1, "spin_S": "1/2", "lies_on": "site 1 of O's 3 kinds (3 Ga at a mean 1.91 Å in the crystal) and site 3 of O's 3 kinds (3 Ga at a mean 1.87 Å in the crystal)", "method": "Every coupling is calculated by DFT, and not measured, in the plane-wave PAW program VASP 6.6.1 (a patched build), with the tensors as in Szász, Hornos, Marsman and Gali (Phys. Rev. B 88, 075202). Each is under its method's name: the screened hybrid HSE06; DD-PBE0, an unscreened hybrid with a share of 1/ε∞ = 0.265 of exact exchange (with ε∞ from r²SCAN in our DFT code); the meta-GGA r²SCAN; or the GGA PBEsol. With less exact exchange a trapped carrier tends to spread further. The cell has 170 sites, on r²SCAN's lattice from our DFT code, with the Γ point alone, a cutoff of 405 eV and the PAW files F, Ga_d_GW, N and O. The starting structure and the spin came from an earlier search over sites, shapes and spins, in r²SCAN and HSE06 in our DFT code. HSE06 relaxed it at that spin, aiming at forces under 0.05 eV/Å. Each method was then made self-consistent at that one structure and spin, from HSE06's orbitals. The contact term includes VASP's perturbative term for the core's polarisation at F, N and O, which VASP finds with a GGA's potential in every method. It leaves out the frozen core's polarisation at Ga. The calculation is scalar-relativistic, with no spin–orbit coupling, and so has no g shift and no orbital term. It has no vibrations either. Nuclear spins, moments and abundances are from EasySpin's table, after Stone (IAEA INDC(NDS)-0658 and 0650).", "lab_check": "For nuclei other than transition-metal guests' own, the method passed its check against 73 measured couplings of 45 centres: HSE06's median error in a coupling's size was 7%, with 65 within 30%. DD-PBE0's was 7%, r²SCAN's 10% and PBEsol's 19%. HSE06's median error in 16 measured quadrupole couplings' sizes was 8%, and 58 of 71 centres had the point group of their source's model. Signs weren't checked, and many of the measured values were read from abstracts or from others' tables. Another 8 measured centres have no finished calculation.", "known_error": "In tests in HSE06 on a few centres, the largest coupling of the atom with the most spin changed by up to 7% in a cell twice as large (5 centres, in SiC, AlN, Si₃N₄ and HfO₂), by up to 3% with a higher cutoff and finer grids (9 centres), and by under 1% when relaxed further (10). In the first two of those tests, weaker couplings changed by up to 11% and 6%. All of those were at the Γ point. For five more centres in smaller cells of InGaZnO₄, In₂O₃ and ZnO, three of them at a mean-value point, the higher cutoff and finer grids changed none by over 4%. In narrower gaps the spin reaches further, and the errors are larger: for Se⁺ in Si, in PBEsol, 512 sites on a mesh changed the nearest Si's coupling by about 20%, and a weaker one by over a factor of two. Each PAW file was tested on a few small radicals or free ions, against all-electron X2C in PySCF in the same functional, with the coupling's operator by our own code. Each isotope below has VASP's error in a for the worst test with s-like spin, and for the worst with pure p or d spin, whose a comes from polarisation alone, where there was such a test. Those errors are percentages of the all-electron HSE06 value, and a positive one lies on the side away from zero. With p or d spin, much of r²SCAN's and PBEsol's difference from HSE06 in a is this error in the core's treatment, so b and the atoms' spins compare the functionals more fairly. The field gradients weren't tested in that way. Quadrupole couplings of B, Zn, Ga, Ge and In may be somewhat off. Searching 61 defects again, with three times the random moves, found a lower state at 7 of their 183 stable charges (4%).", "definitions": "Couplings are for H = S·A·I, with the state's whole spin S, and include the sign of the isotope's magnetic moment. The isotropic part a is the contact term. The axial part b is half of the dipolar principal value of largest size, so an axial tensor has a + 2b along its axis and a − b across it. At g = 2, 28.0 MHz splits a line by 1 mT. Vzz is the electric field gradient's principal value of largest size, and η is |Vxx − Vyy|/|Vzz|. In the methods other than HSE06, b and Vzz are from the principal values whose axes lie nearest to HSE06's. An atom's spin is the net spin, in electrons, of all the space that is nearer to it than to any other atom, so a vacancy's is shared among its neighbours. The parts by angular momentum are those within its PAW sphere, which misses much of a diffuse orbital and can take in some of a neighbour's. Places are in Å from the defect's middle. They and the axes are in the Cartesian frame of the primitive cell below. A small v is a vacancy.", "structure_in_HSE06": {"in_words": "One F lies on a 3-fold site of O, with 3 Ga at 1.92 to 2.24 Å. One N lies on a 3-fold site of O, with 3 Ga at 1.89 to 1.93 Å. Those two atoms are 2.89 Å apart.", "atoms_as_element_x_y_z_spin": ["F 1.12 0.78 -0.48 0.00", "N -1.12 -0.78 0.48 0.89", "Ga -2.17 0.76 0.19 0.00", "Ga -2.17 -2.34 0.19 0.00", "Ga 0.57 0.74 -2.31 0.00", "Ga 0.74 -0.91 0.94 0.00", "Ga 0.70 2.37 0.94 0.00", "O -1.71 -0.78 3.11 0.05", "O 0.58 0.76 2.17 0.00"]}, "spin_on_all_atoms_by_element": {"HSE06": {"F": 0.0, "Ga": -0.01, "N": 0.89, "O": 0.12}, "DD-PBE0": {"F": 0.0, "Ga": -0.01, "N": 0.89, "O": 0.12}, "r²SCAN": {"F": 0.0, "Ga": -0.02, "N": 0.87, "O": 0.15}, "PBEsol": {"F": 0.0, "Ga": -0.01, "N": 0.8, "O": 0.21}}, "isotopes": {"¹⁴N": {"I": "1", "γ/2π_MHz/T": 3.078, "Q_barn": 0.02044, "natural_abundance_percent": 99.632, "tests_on_radicals": {"with s-like spin": {"all_electron_a_in_HSE06_MHz": 127, "VASP's_error_percent": {"HSE06": 2, "r²SCAN": 13, "PBEsol": 5}}, "with pure p spin": {"all_electron_a_in_HSE06_MHz": 26.2, "VASP's_error_percent": {"HSE06": 6, "r²SCAN": 67, "PBEsol": 22}}, "VASP's_error_in_b_in_HSE06_percent": 3}}, "¹⁹F": {"I": "1/2", "γ/2π_MHz/T": 40.078, "natural_abundance_percent": 100.0, "tests_on_radicals": {"with s-like spin": {"all_electron_a_in_HSE06_MHz": 999, "VASP's_error_percent": {"HSE06": -1, "r²SCAN": 7, "PBEsol": 0}}, "with pure p spin": {"all_electron_a_in_HSE06_MHz": 153, "VASP's_error_percent": {"HSE06": 32, "r²SCAN": 205, "PBEsol": 59}}, "VASP's_error_in_b_in_HSE06_percent": 1}}, "⁶⁹Ga": {"I": "3/2", "γ/2π_MHz/T": 10.248, "Q_barn": 0.171, "natural_abundance_percent": 60.108, "tests_on_radicals": {"with s-like spin": {"all_electron_a_in_HSE06_MHz": 1783, "VASP's_error_percent": {"HSE06": -1, "r²SCAN": -3, "PBEsol": 0}}, "with pure p spin": {"all_electron_a_in_HSE06_MHz": -310, "VASP's_error_percent": {"HSE06": 22, "r²SCAN": 31, "PBEsol": 5}}, "VASP's_error_in_b_in_HSE06_percent": -2}}, "¹⁷O": {"I": "5/2", "γ/2π_MHz/T": -5.774, "Q_barn": -0.0256, "natural_abundance_percent": 0.038, "tests_on_radicals": {"with s-like spin": {"all_electron_a_in_HSE06_MHz": -275, "VASP's_error_percent": {"HSE06": 3, "r²SCAN": 15, "PBEsol": 6}}, "with pure p spin": {"all_electron_a_in_HSE06_MHz": -58.8, "VASP's_error_percent": {"HSE06": 5, "r²SCAN": 69, "PBEsol": 19}}, "VASP's_error_in_b_in_HSE06_percent": 2}}}, "about_the_shells": "No symmetry was imposed on the runs. The approximate point group has those of the crystal's operations that keep the nearby atoms within 0.07 Å (0.2 Å in a flexible network, if its bonds match), and the main spins and their couplings within 15%, in HSE06 or on a mesh if one was run. Spins and tensors are averaged over it, since the supercell and its k-point often have less symmetry than the defect. Where they split like nuclei by more than that, the group found is too low. A shell is the nuclei of one element that lie about as far from the defect's middle and whose principal values match within about 5% of the largest, by symmetry or by chance. Its values are their mean, and its place, neighbours and axis are those of one of them. Only the defect's own atoms, those with the most spin and the most strongly coupled are given, and none that lies nearly as close to the defect's image in the next cell. The values are for one frozen structure, whose spin can be gathered on fewer atoms than ESR finds. A real centre that hops or tunnels between like distortions shows their average, and one on another of the host's sites may differ.", "approximate_point_group": "C1", "shells": [{"nucleus": "¹⁴N", "count": 1, "role": "the defect's own and the one with the most spin in HSE06", "place_Å": "-1.12 -0.78 0.48", "neighbours": "3 Ga at 1.89 to 1.93 Å", "spin_on_each_atom": {"HSE06": 0.887, "DD-PBE0": 0.891, "r²SCAN": 0.87, "PBEsol": 0.797}, "spin_in_its_sphere_in_HSE06": {"s": 0.023, "p": 0.577}, "isotropic_a_MHz": {"HSE06": 34.1, "DD-PBE0": 34.4, "r²SCAN": 62.1, "PBEsol": 25.5}, "core's_part_of_a_in_HSE06_MHz": -42.2, "axial_b_MHz": {"HSE06": 41.6, "DD-PBE0": 41.7, "r²SCAN": 41.3, "PBEsol": 37.4}, "principal_values_in_HSE06_MHz": [117, -7.59, -7.4], "axis_of_b_in_HSE06": "-0.23 0.02 0.97", "quadrupole_coupling_eQVzz/h_MHz": {"HSE06": 4.15, "DD-PBE0": 4.18, "r²SCAN": 3.94, "PBEsol": 3.4}, "η_in_HSE06": 0.17}, {"nucleus": "¹⁹F", "count": 1, "role": "the defect's own", "place_Å": "1.12 0.78 -0.48", "from_the_nearest_atom_with_the_most_spin_Å": 2.89, "neighbours": "2 Ga at 1.92 to 2.17 Å", "spin_on_each_atom": {"HSE06": 0.002, "DD-PBE0": 0.002, "r²SCAN": 0.002, "PBEsol": 0.002}, "spin_in_its_sphere_in_HSE06": {"p": 0.001}, "isotropic_a_MHz": {"HSE06": -3.5, "DD-PBE0": -3.36, "r²SCAN": -5.34, "PBEsol": -6.59}, "core's_part_of_a_in_HSE06_MHz": -2.23, "axial_b_MHz": {"HSE06": 6.25, "DD-PBE0": 6.22, "r²SCAN": 6.31, "PBEsol": 6.45}, "principal_values_in_HSE06_MHz": [-9.93, -9.56, 8.99], "axis_of_b_in_HSE06": "0.79 0.54 -0.28"}, {"nucleus": "⁶⁹Ga", "count": 1, "place_Å": "0.74 -0.91 0.94", "from_the_nearest_atom_with_the_most_spin_Å": 1.93, "neighbours": "1 N at 1.93 Å and 4 O at 1.94 to 2.08 Å", "spin_on_each_atom": {"HSE06": -0.004, "DD-PBE0": -0.004, "r²SCAN": -0.005, "PBEsol": -0.002}, "spin_in_its_sphere_in_HSE06": {"s": -0.007, "p": -0.008, "d": 0.005}, "isotropic_a_MHz": {"HSE06": -134, "DD-PBE0": -135, "r²SCAN": -140, "PBEsol": -124}, "axial_b_MHz": {"HSE06": 2.26, "DD-PBE0": 2.3, "r²SCAN": 2.39, "PBEsol": 1.91}, "principal_values_in_HSE06_MHz": [-138, -136, -130], "axis_of_b_in_HSE06": "-0.39 -0.17 0.90", "quadrupole_coupling_eQVzz/h_MHz": {"HSE06": -38.3, "DD-PBE0": -38.5, "r²SCAN": -37.6, "PBEsol": -37.0}, "η_in_HSE06": 0.9}, {"nucleus": "⁶⁹Ga", "count": 1, "place_Å": "-2.17 0.76 0.19", "from_the_nearest_atom_with_the_most_spin_Å": 1.89, "neighbours": "3 O at 1.83 to 1.86 Å and 1 N at 1.89 Å", "spin_on_each_atom": {"HSE06": -0.001, "DD-PBE0": -0.001, "r²SCAN": -0.003, "PBEsol": 0.001}, "spin_in_its_sphere_in_HSE06": {"s": -0.007, "p": -0.01, "d": 0.009}, "isotropic_a_MHz": {"HSE06": -118, "DD-PBE0": -119, "r²SCAN": -125, "PBEsol": -107}, "axial_b_MHz": {"HSE06": 2.86, "DD-PBE0": 2.89, "r²SCAN": 3.09, "PBEsol": 2.7}, "principal_values_in_HSE06_MHz": [-123, -120, -113], "axis_of_b_in_HSE06": "-0.22 -0.01 0.98", "quadrupole_coupling_eQVzz/h_MHz": {"HSE06": 14.6, "DD-PBE0": 14.6, "r²SCAN": 14.5, "PBEsol": 14.7}, "η_in_HSE06": 0.28}, {"nucleus": "⁶⁹Ga", "count": 1, "place_Å": "-2.17 -2.34 0.19", "from_the_nearest_atom_with_the_most_spin_Å": 1.9, "neighbours": "3 O at 1.83 to 1.86 Å and 1 N at 1.90 Å", "spin_on_each_atom": {"HSE06": -0.002, "DD-PBE0": -0.002, "r²SCAN": -0.004, "PBEsol": 0.0}, "spin_in_its_sphere_in_HSE06": {"s": -0.007, "p": -0.01, "d": 0.009}, "isotropic_a_MHz": {"HSE06": -118, "DD-PBE0": -119, "r²SCAN": -125, "PBEsol": -108}, "axial_b_MHz": {"HSE06": 2.74, "DD-PBE0": 2.77, "r²SCAN": 2.94, "PBEsol": 2.55}, "principal_values_in_HSE06_MHz": [-122, -120, -113], "axis_of_b_in_HSE06": "-0.34 -0.09 0.93", "quadrupole_coupling_eQVzz/h_MHz": {"HSE06": 13.8, "DD-PBE0": 13.9, "r²SCAN": 13.7, "PBEsol": 14.0}, "η_in_HSE06": 0.16}, {"nucleus": "¹⁷O", "count": 1, "place_Å": "-1.71 -0.78 3.11", "from_the_nearest_atom_with_the_most_spin_Å": 2.69, "neighbours": "3 Ga at 1.84 to 1.97 Å", "spin_on_each_atom": {"HSE06": 0.051, "DD-PBE0": 0.049, "r²SCAN": 0.06, "PBEsol": 0.083}, "spin_in_its_sphere_in_HSE06": {"s": 0.003, "p": 0.043}, "isotropic_a_MHz": {"HSE06": -19.7, "DD-PBE0": -19.9, "r²SCAN": -22.7, "PBEsol": -17.4}, "core's_part_of_a_in_HSE06_MHz": 7.27, "axial_b_MHz": {"HSE06": -8.95, "DD-PBE0": -8.76, "r²SCAN": -10.5, "PBEsol": -13.5}, "principal_values_in_HSE06_MHz": [-37.6, -10.8, -10.8], "axis_of_b_in_HSE06": "-0.23 0.00 0.97", "quadrupole_coupling_eQVzz/h_MHz": {"HSE06": 5.52, "DD-PBE0": 5.53, "r²SCAN": 5.22, "PBEsol": 4.86}, "η_in_HSE06": 0.02}, {"nucleus": "¹⁷O", "count": 1, "place_Å": "-0.38 -0.80 -2.31", "from_the_nearest_atom_with_the_most_spin_Å": 2.88, "neighbours": "3 Ga at 1.80 to 1.97 Å", "spin_on_each_atom": {"HSE06": 0.028, "DD-PBE0": 0.027, "r²SCAN": 0.033, "PBEsol": 0.044}, "spin_in_its_sphere_in_HSE06": {"s": 0.001, "p": 0.023}, "isotropic_a_MHz": {"HSE06": -7.41, "DD-PBE0": -7.53, "r²SCAN": -8.81, "PBEsol": -5.32}, "core's_part_of_a_in_HSE06_MHz": 3.94, "axial_b_MHz": {"HSE06": -4.96, "DD-PBE0": -4.87, "r²SCAN": -5.93, "PBEsol": -7.3}, "principal_values_in_HSE06_MHz": [-17.3, -2.47, -2.43], "axis_of_b_in_HSE06": "-0.21 0.06 0.98", "quadrupole_coupling_eQVzz/h_MHz": {"HSE06": 6.18, "DD-PBE0": 6.18, "r²SCAN": 5.96, "PBEsol": 5.84}, "η_in_HSE06": 0.13}, {"nucleus": "⁶⁹Ga", "count": 1, "place_Å": "-0.76 0.75 3.51", "from_the_nearest_atom_with_the_most_spin_Å": 3.41, "neighbours": "4 O at 1.83 to 1.89 Å", "spin_on_each_atom": {"HSE06": -0.001, "DD-PBE0": -0.001, "r²SCAN": -0.001, "PBEsol": -0.001}, "spin_in_its_sphere_in_HSE06": {"p": -0.001}, "isotropic_a_MHz": {"HSE06": -6.46, "DD-PBE0": -6.32, "r²SCAN": -8.16, "PBEsol": -9.66}, "axial_b_MHz": {"HSE06": 0.4, "DD-PBE0": 0.4, "r²SCAN": 0.43, "PBEsol": 0.45}, "principal_values_in_HSE06_MHz": [-6.9, -6.81, -5.66], "axis_of_b_in_HSE06": "-0.08 0.37 0.92", "quadrupole_coupling_eQVzz/h_MHz": {"HSE06": 19.7, "DD-PBE0": 19.8, "r²SCAN": 19.1, "PBEsol": 19.0}, "η_in_HSE06": 0.55}], "agreement_between_methods": {"about": "Each is against HSE06. The overlap is 1 − Σ|s − s′|/Σ(|s| + |s′|) over all atoms, and is 1 where their spins are the same. The counts and the mean are over the shells above that have a principal value of 5 MHz or more in HSE06, and the mean is of the changes' sizes, in the principal value whose axis lies nearest to that of HSE06's largest. DD-PBE0 has nearly HSE06's share of exact exchange in this host, so their agreement is little test.", "DD-PBE0": {"overlap_of_the_atoms'_spins": 1.0, "shells_with_the_same_sign_of_a": "8 of 8", "same_strongest_shell": true, "mean_change_in_the_largest_principal_value_percent": 1}, "r²SCAN": {"overlap_of_the_atoms'_spins": 0.98, "shells_with_the_same_sign_of_a": "8 of 8", "same_strongest_shell": false, "mean_change_in_the_largest_principal_value_percent": 15}, "PBEsol": {"overlap_of_the_atoms'_spins": 0.91, "shells_with_the_same_sign_of_a": "8 of 8", "same_strongest_shell": true, "mean_change_in_the_largest_principal_value_percent": 19}}, "host_crystal": {"space_group": "C2/m", "primitive_cell_Å": ["0.0000 3.0398 0.0000", "-1.3888 0.0000 5.6410", "6.1283 -1.5199 0.0022"], "supercell_matrix": [[-2, -2, -1], [-4, 1, 0], [1, -1, -2]], "nearest_image_Å": 12.6}, "run_times": ["a rough start in PBEsol or PBEsol+U, an HSE06 relaxation, and the couplings in HSE06 and then in the three other methods, in VASP (170 atoms): 6,219 s on 32 vCPUs (AMD EPYC)."]}